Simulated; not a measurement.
{"series": "Loss of X from Ga(OH)X2 as a radical, in the gas", "what_changes": "the ligand X", "about": "These values are gathered from the members' own records, and the series may have further members that aren't given here. A pair of members is compared in the methods that have both. The methods disagree on it if two put it in opposite orders, each by more than any stated margin, and it's otherwise too close to tell if one is within that margin. Signs are counted likewise. A percentage is null where the mean size is within the margin. Agreement between methods doesn't show that they're right.", "quantities": [{"quantity": "the reaction's enthalpy at 298 K, in kJ/mol", "methods_and_checks": ["Single points, in Gaussian bases, on PBE0-D3(BJ) structures, with shared vibrational and spin–orbit terms. CCSD(T) is in a triple-zeta basis, with MP2's correction to quadruple zeta. A member may never have been made. The check that follows covers only the members that are marked as within it. On 36 measured main-group bond enthalpies (nearly all to H, halogens or alkyls, and none of them to Ga or In), ωB97M-V is off by a mean of 10 kJ/mol (3.1%), and passes the marks that were set beforehand."], "members": [{"member": "GaH2(OH) (X = H)", "ωB97M-V": 329.9, "PBE0-D3(BJ)": 316.8, "r²SCAN-D4": 318.9, "ωB97M(2)": 332.2, "CCSD(T)": 336.4}, {"member": "GaMe2(OH) (X = Me)", "ωB97M-V": 311.4, "PBE0-D3(BJ)": 301.7, "r²SCAN-D4": 285.6, "ωB97M(2)": 315.7, "CCSD(T)": 314.9}, {"member": "GaF2(OH) (X = F)", "ωB97M-V": 504.6, "PBE0-D3(BJ)": 493.3, "r²SCAN-D4": 499.5, "ωB97M(2)": 508.3, "CCSD(T)": 515.9}, {"member": "GaCl2(OH) (X = Cl)", "ωB97M-V": 407.2, "PBE0-D3(BJ)": 402.6, "r²SCAN-D4": 402.5, "ωB97M(2)": 409.7, "CCSD(T)": 410.2}, {"member": "Ga(NMe2)2(OH) (X = NMe2, dimethylamido)", "ωB97M-V": 299.4, "PBE0-D3(BJ)": 285.3, "r²SCAN-D4": 270.2, "ωB97M(2)": 307.0, "CCSD(T)": 312.0}], "agreement": {"margin": 4.0, "all methods": {"on_each_member's_sign": {"agree": 5, "disagree": 0}, "on_each_pair's_order": {"agree": 9, "disagree": 0, "too_close_to_tell": 1}}, "PBE0-D3(BJ) against ωB97M-V": {"on_each_member's_sign": {"agree": 5, "disagree": 0}, "on_each_pair's_order": {"agree": 10, "disagree": 0}, "mean_difference": -10.6, "mean_absolute_difference_as_percent_of_the_mean_size": 2.9, "mean_absolute_difference_in_changes_between_members_as_percent_of_their_mean_size": 4.4}, "r²SCAN-D4 against ωB97M-V": {"on_each_member's_sign": {"agree": 5, "disagree": 0}, "on_each_pair's_order": {"agree": 10, "disagree": 0}, "mean_difference": -15.2, "mean_absolute_difference_as_percent_of_the_mean_size": 4.1, "mean_absolute_difference_in_changes_between_members_as_percent_of_their_mean_size": 13.8}, "ωB97M(2) against ωB97M-V": {"on_each_member's_sign": {"agree": 5, "disagree": 0}, "on_each_pair's_order": {"agree": 10, "disagree": 0}, "mean_difference": 4.08, "mean_absolute_difference_as_percent_of_the_mean_size": 1.1, "mean_absolute_difference_in_changes_between_members_as_percent_of_their_mean_size": 2.4}, "CCSD(T) against ωB97M-V": {"on_each_member's_sign": {"agree": 5, "disagree": 0}, "on_each_pair's_order": {"agree": 9, "disagree": 0, "too_close_to_tell": 1}, "mean_difference": 7.38, "mean_absolute_difference_as_percent_of_the_mean_size": 2.0, "mean_absolute_difference_in_changes_between_members_as_percent_of_their_mean_size": 5.3}}}, {"quantity": "the length of the bond that breaks, in Å", "methods_and_checks": ["Relaxed in PBE0-D3(BJ), in the DFT code. On 33 measured gas-phase bond lengths, PBE0-D3(BJ) is off by a mean of 0.009 Å (0.5%), and passes the marks that were set beforehand."], "members": [{"member": "GaH2(OH) (X = H)", "PBE0-D3(BJ)": 1.549}, {"member": "GaMe2(OH) (X = Me)", "PBE0-D3(BJ)": 1.954}, {"member": "GaF2(OH) (X = F)", "PBE0-D3(BJ)": 1.73}, {"member": "GaCl2(OH) (X = Cl)", "PBE0-D3(BJ)": 2.114}, {"member": "Ga(NMe2)2(OH) (X = NMe2, dimethylamido)", "PBE0-D3(BJ)": 1.81}]}]}